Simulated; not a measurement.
{"formula": "AlAm3O6", "space_group": "Cmc2_1", "property": "refractive index and optical absorption", "method": {"name": "r²SCAN by independent particles, moved to HSE06's gap, without excitons, local fields, phonons or spin–orbit coupling", "program": "dft", "known_error": "In our test on PbTe, whose gap spin–orbit coupling nearly closes, this method falsely made it a solar cell of 28% efficiency."}, "notes": ["Spin–orbit coupling, which is left out, splits a partly filled f shell, and may change the gap and this spectrum markedly.", "The onsets share the error of HSE06's gap. We have no test on such magnets, and in our tests on four magnetic dioxides of actinides HSE06 missed the measured gap by 0.3 eV on average.", "Coordinates of k are in the reciprocal axes of the conventional cell.", "The remaining notes are on the crystal's structure and ground state.", "Nearly all the compounds of Am from which the hull is built are copies of like elements' compounds, so a missing competing phase is likelier than usual.", "A partly filled 5f shell has several states in r²SCAN, and a calculation can end in one that is up to 0.1 eV per atom above the lowest, with another gap and another ranking of the magnetic orders. In our tests against measurement, r²SCAN bound trivalent americium too weakly, by about 0.8 eV for each Am atom, and tetravalent by 0.4. So it can make americium divalent where it really isn't.", "The ground state's moments on americium are the spins alone, without the orbital moments that spin–orbit coupling brings. In trivalent americium, the usual kind, the orbital moment cancels the spin, so americium may really have no moment.", "r²SCAN puts the filled 5f levels of americium too high and the empty ones too low, so the real gap may be much wider than r²SCAN's, as it was by 1.5 to 2 eV in our tests of three dioxides.", "The ground state's two gaps alone don't show whether spin–orbit coupling has inverted the bands.", "With spin–orbit coupling a gap in r²SCAN is usually too narrow, unless the bands are inverted, so it needn't be nearer the real one than the gap without.", "r²SCAN can choose the wrong magnetic order, or give one to a crystal that really has none."], "caution": "Some of these results are doubtful; see the notes after them.", "structure": {"cell": {"a": 9.104, "b": 11.45, "c": 5.5}, "sites": [["Al", "4a", 0, 0.1928, 0], ["Am", "4a", 0, 0.3926, 0.4216], ["Am", "8b", 0.1915, 0.1061, 0.4585], ["O", "4a", 0, 0.0478, 0.1138], ["O", "4a", 0, 0.2125, 0.682], ["O", "8b", 0.1482, 0.2603, 0.1591], ["O", "8b", 0.1591, 0.4853, 0.6923]], "relaxed_in": "r²SCAN", "starting_structure": "a guess, made by putting other elements into another crystal's structure, with its cell estimated from like compounds, by learned potentials and a fit to DFT's volumes"}, "values": {"refractive_index_at_long_wavelengths": 2.19, "electronic_permittivity": 4.78, "refractive_index_at_589_nm": 2.36, "refractive_index_at_589_nm_by_polarisation": {"along a": 2.39, "along b": 2.33, "along c": 2.35}, "birefringence_at_long_wavelengths": 0.042, "birefringence_at_589_nm": 0.066, "abbe_number": 5.6, "onset_of_direct_absorption_at_1_per_μm_eV": 2.77, "onset_above_band_gap_eV": 0.14, "onset_of_direct_absorption_at_10_per_μm_eV": 2.87, "direct_absorption_at_589_nm_per_μm": 0, "efficiency_of_an_ideal_solar_cell_0.5_μm_thick_by_direct_absorption_percent": 7.0}, "ground_state": {"method": "r²SCAN", "program": "dft", "energy_above_hull_meV_per_atom": 20, "magnetic_order": "ferromagnetic"}, "notes_on_the_results": {"notes": ["Spin–orbit coupling takes much of r²SCAN's gap, so this spectrum, which lacks it, may be far from the real one.", "Every transition is moved up by 2.45 eV, which makes the least direct gap 2.77 eV, as in HSE06. The band gap in HSE06 is 2.63 eV, and without phonons nothing is absorbed between the two.", "The transition across r²SCAN's least direct gap, at the zone-boundary point k = (0, 1, 0), is forbidden or nearly so: its Kane energy 2|p|²/m is under 0.01 eV. No transition at that point up to 3.0 eV higher has a mean Kane energy of 1 eV.", "The polarisations' onsets lie close together: their spread, from where one reaches 1 per μm to where all do, is 0.07 eV.", "Up to 10 eV, the mean ε₂, smoothed by 0.1 eV, has peaks of 5.6 at 3.2 eV and 2.7 at 6.3 eV.", "Sunlight (AM1.5G) offers 4.7 mA/cm² above the band gap of 2.63 eV, of which a film 500 nm thick on a mirror, with no reflection at its front, absorbs 3.3 by direct transitions. With only the radiative loss of a perfect absorber with that gap, a film's efficiency would be 7.0%. That is as uncertain as the absorption near the edge.", "The shift exceeds the gap that it corrects, so the strength of the absorption near the edge is uncertain. Where that absorption is strong, the index is uncertain too, even at long wavelengths. In a magnet one shift for all transitions is crude, and those within an ion's own shell, which colour many such crystals, are missing. With Am, spin–orbit coupling could lower the edge by anything from almost nothing to about 1.2 eV, and no value from this spectrum is corrected for that. If p, d or f levels of Am form a band edge, spin–orbit coupling mixes them, which can brighten a weak or forbidden transition, though not one that parity forbids. r²SCAN misplaces the f levels of Am, so the transitions from or to them are unreliable."]}, "run_times": {"this_property": ["HSE06 single point with band energies, 2 runs (20 atoms, 36 k-points, bands at 9 k-points, spin-polarised): 9.3 to 13 min each on 16 vCPUs (Intel Xeon).", "PBEsol+U single point, 2 runs (20 atoms, 8 k-points, spin-polarised): 27 to 39 s each on 4 vCPUs (Intel Xeon).", "PBEsol+U search for the lowest filling of the orbitals (20 atoms, 8 k-points, spin-polarised, light settings): 1.9 min on 4 vCPUs (Intel Xeon).", "r²SCAN single point with independent-particle optics, 2 runs (20 atoms, 128 k-points, spin-polarised): 2.0 min (1 k-point for the optics, 96 empty bands) and 12 min (134 empty bands, k·p interpolation between the k-points) on 16 vCPUs (Intel Xeon).", "Together these used 9.9 vCPU-hours."]}}